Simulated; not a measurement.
{"formula": "Na4Bi3MnSe8", "space_group": "R-3m", "property": "electric field gradients and quadrupole couplings", "method": {"name": "r²SCAN+rVV10", "program": "dft", "known_error": "In our tests on 74 crystals, none a known magnet or with a U, 83 quadrupole couplings lay typically 10% from the measured ones, but small ones can be far off, and in four salts with nearly degenerate d orbitals Fe's Mössbauer splittings were mostly 1.6 to 3 times too large."}, "notes": ["The gradients are for atoms at rest. Vzz is the tensor's principal value of largest size. A coupling is the size of eQVzz/h, for the isotope's tabulated quadrupole moment Q (Stone, IAEA, INDC(NDS)-0833, 2021, and for Bi arXiv:2503.19488). A site's number counts its element's sites in the structure's order. The gradients are calculated with harder PAW data than usual, which can change the gradients at elements other than Bi by about a tenth.", "Spin–orbit coupling is left out, which can move the gradients at and beside Bi. In our tests it moved some heavy elements' by next to nothing, and Bi's in Bi₂Se₃ by over half.", "The gradients are those of the magnetic state, whose order, uneven filling of the orbitals or slight distortion can give a site a gradient or an asymmetry that the structure's symmetry forbids. Where it makes a site's atoms differ, the largest is given. An NQR line leaves out the hyperfine field of that order, which would split it.", "The remaining notes are on the crystal's structure and ground state.", "Without a U, r²SCAN+rVV10 can turn an insulating sulfide or selenide with moments into a metal, as r²SCAN did GaV₄S₈ in our tests, though most such metals had no gap in HSE06 either.", "r²SCAN+rVV10 can give a metal moments that are too large, or that the real one lacks, and can choose the wrong order."], "caution": "Some of these results are doubtful; see the notes after them.", "structure": {"cell": {"a": 8.191, "c": 20.843}, "sites": [["Na", "3a", 0, 0, 0], ["Na", "9e", 0.5, 0, 0], ["Bi", "9d", 0.5, 0, 0.5], ["Mn", "3b", 0, 0, 0.5], ["Se", "6c", 0, 0, 0.249], ["Se", "18h", 0.1542, 0.8458, 0.5759]], "relaxed_in": "r²SCAN+rVV10", "starting_structure": "a calculated one from the Alexandria database"}, "values": {"sites": {"Na1": {"Vzz_1e21_V_per_m2": -0.08, "asymmetry": 0.0, "isotope": "23Na", "quadrupole_coupling_size_MHz": 0.209, "highest_NQR_line_MHz": 0.105}, "Na2": {"Vzz_1e21_V_per_m2": -0.21, "asymmetry": 0.97, "isotope": "23Na", "quadrupole_coupling_size_MHz": 0.53, "highest_NQR_line_MHz": 0.304}, "Bi": {"Vzz_1e21_V_per_m2": 3.24, "asymmetry": 0.82, "Vzz_axis": "at 29° to its shortest bond (to Se)", "isotope": "209Bi", "quadrupole_coupling_size_MHz": 33.1, "highest_NQR_line_MHz": 5.2}, "Mn": {"Vzz_1e21_V_per_m2": -0.01}, "Se1": {"Vzz_1e21_V_per_m2": 2.2, "asymmetry": 0.0}, "Se2": {"Vzz_1e21_V_per_m2": 6.21, "asymmetry": 0.18}}}, "ground_state": {"method": "r²SCAN+rVV10", "program": "dft", "energy_above_hull_meV_per_atom": 34, "magnetic_order": "ferromagnetic"}, "notes_on_the_results": {"notes": ["By Löwdin's projections, Bi's p orbital along the axis of Vzz holds 0.75 electrons, and the two across it 0.76 each on average. These counts move charge from anions to cations, so they compare only between sites with like neighbours, and to about 0.03 electron. In our tests an imbalance of under 0.2 electron followed the gradient poorly.", "At Na1, Na2, Mn, Se1 and Se2, a coarser mesh of k-points may change the gradient by up to a quarter, or by 0.04 × 10²¹ V/m² where it is small.", "At Mn the asymmetry comes out as 0.00, and 55Mn's coupling and highest NQR line as 0.059 and 0.018 MHz. Only Vzz is given as a value, and it shows only that the gradient is near zero, since in a metal so small a one may be mostly the k-mesh's noise.", "Where the asymmetry is near 1, Vzz's sign and axis say little.", "The remaining notes are on the crystal's structure and ground state.", "The Mn ions lie on a symmetry axis and, by a rough count from the net moment, may have their d level partly filled. Uniform strains that split it led to no clearly lower state, but no run started from a Jahn–Teller distortion that alternates from ion to ion. So r²SCAN+rVV10 could have missed a gap that needs such a distortion, or an order of the orbitals or charges.", "The ground state's Fermi level lies about 0.3 eV below a gap of about 1.4 eV, with 1 hole between them for every 16 atoms."]}, "run_times": {"this_property": ["r²SCAN+rVV10 single point with electric field gradients, 2 runs (16 atoms, spin-polarised, 800 eV cutoff): 2.0 min (6×6×6 k-mesh) and 4.4 min (8×8×8 k-mesh) on 16 vCPUs (Intel Xeon).", "r²SCAN+rVV10 single point (16 atoms, 8×8×8 k-mesh, spin-polarised): 2.4 min on 16 vCPUs (Intel Xeon).", "Together these used 2.3 vCPU-hours."]}}